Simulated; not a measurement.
{"formula": "K2CeSi6O15", "space_group": "C2/c", "property": "orbital make-up of the electronic states", "method": {"name": "r²SCAN, with Löwdin's projections of the states", "program": "our DFT code", "known_error": "In our tests on 61 crystals, our DFT code and VASP agreed within 0.05 eV on a centre and 1 point on a share nine times in ten, but another choice of orbitals often changes a share by 10 to 60% of itself, and typically moves a centre by 0.1 eV, or by 0.3 for an early metal's d and 0.7 for a metal's p."}, "notes": ["Our DFT code projects the states on free atoms' orbitals, made orthogonal by Löwdin's method, and our own script averages over energy, so counts and shares are approximate.", "A shell's centre is the mean energy of the middle 80% of its filled states, over all its element's atoms, and its marks are the means around their 10% and 90% points. Its count includes its share of the bonds, so a formally empty shell has one too.", "What a shell has below the lowest energy that is counted, as in the 2s bands of N, O and F, is left out, so its count can be short.", "Energies are from the valence-band top, and states are counted down to −12 eV, or −17 for K 3p. A shell may have gaps between its marks, so its centre is a mean and needn't be a level. Weight in a distant band can pull a mark far out, and the centre too.", "The shares of the highest filled and the lowest empty state are means over any states that are degenerate with them. Those within 0.3 eV can differ, since a flatter band nearby can outweigh that state.", "The rest of the states lies in shells that aren't named, such as most elements' outer s, or in no orbital, as between the atoms. Most metals' empty p shells aren't projected on, so their neighbours' counts and shares take in part of that weight.", "The d shell of Ce is wide enough to take in part of the neighbours' states, so its weight in the filled states can be too high.", "These states are calculated without spin–orbit coupling, which would split Ce 4f.", "The remaining notes are on the crystal's structure and ground state.", "The gap in r²SCAN is typically 20 to 30% too narrow, by our tests."], "structure": {"cell": {"a": 17.609, "b": 8.726, "c": 11.868, "beta": 132.15}, "sites": [["K", "8f", 0.0771, 0.1749, -0.0013], ["Ce", "4e", 0, 0.166, 0.25], ["Si", "8f", 0.0958, 0.4673, 0.7732], ["Si", "8f", 0.1651, 0.2618, 0.6444], ["Si", "8f", 0.225, 0.0307, 0.8777], ["O", "4e", 0, 0.6067, 0.25], ["O", "8f", 0.0809, 0.3527, 0.2426], ["O", "8f", 0.0916, 0.149, 0.5027], ["O", "8f", 0.0952, 0.3727, 0.6548], ["O", "8f", 0.1064, 0.021, 0.7929], ["O", "8f", 0.202, 0.4245, 0.9436], ["O", "8f", 0.2364, 0.3695, 0.6372], ["O", "8f", 0.2443, 0.1648, 0.8027]], "relaxed_in": "r²SCAN", "starting_structure": "a measured one from the Crystallography Open Database"}, "values": {"filled_shells": {"K 3p": {"electrons_per_atom": 6.0, "centre_eV": -10.86, "lower_mark_eV": -10.9, "upper_mark_eV": -10.8}, "Ce 5d": {"electrons_per_atom": 1.4, "centre_eV": -2.46, "lower_mark_eV": -4.2, "upper_mark_eV": -0.6}, "Ce 4f": {"electrons_per_atom": 0.8, "centre_eV": -0.93, "lower_mark_eV": -2.7, "upper_mark_eV": -0.2}, "Si 3p": {"electrons_per_atom": 0.9, "centre_eV": -4.28, "lower_mark_eV": -6.9, "upper_mark_eV": -1.6}, "O 2p": {"electrons_per_atom": 5.1, "centre_eV": -2.3, "lower_mark_eV": -6.2, "upper_mark_eV": -0.3}}, "shares_within_0.3_eV_of_the_valence_band_top_percent": {"O 2p": 94, "Ce 4f": 2, "Si 3p": 1, "Ce 5d": 1, "the rest": 3}, "shares_within_0.3_eV_of_the_conduction_band_bottom_percent": {"Ce 4f": 97, "O 2p": 3}, "shares_of_the_highest_filled_state_percent": {"O 2p": 96, "Si 3p": 1, "Ce 4f": 1, "the rest": 2}, "shares_of_the_lowest_empty_state_percent": {"Ce 4f": 100}}, "ground_state": {"method": "r²SCAN", "program": "our DFT code", "energy_above_hull_meV_per_atom": 0, "magnetic_order": "none"}, "notes_on_the_results": {"notes": ["The highest energy at which K 3p holds most of the states is −10.81 eV, and the next band begins 2.00 eV above that."]}, "run_times": {"this_property": ["Our DFT code, r²SCAN single point with density of states (48 atoms, 4×4×4 k-mesh, 8×8×8 k-mesh for the density of states): 4.0 min on 16 vCPUs (AMD EPYC)."]}}